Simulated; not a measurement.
{"formula": "Sm2Cu2In", "space_group": "P4/mbm", "property": "Bader charges", "method": {"name": "r²SCAN, with Bader's analysis of the density", "program": "our DFT code", "known_error": "In our tests on ten compounds of lanthanides with 4f in the core, our DFT code's charge on the lanthanide was 0.03 to 0.08 e higher than VASP's, and no other element's differed by more."}, "notes": ["A Bader charge is not an oxidation state: in a salt it's usually smaller, and in an alloy it also counts how the atoms share the space.", "Our own script averages the atoms' charges, and gives any maximum of the density on a bond between two like atoms of a non-metal or metalloid to those atoms.", "Electrons between the atoms, as in an electride, count as an atom's unless the density has a maximum there.", "The remaining notes are on the crystal's structure and ground state.", "Sm is calculated as trivalent, with its 4f electrons held in the core, so their moment and levels are left out. Its PAW file is pslibrary's, regenerated with an added f projector that was set by agreement with VASP."], "structure": {"cell": {"a": 7.612, "c": 3.8}, "sites": [["Sm", "4g", 0.1752, 0.6752, 0], ["Cu", "4h", 0.3818, 0.8818, 0.5], ["In", "2b", 0, 0, 0.5]], "relaxed_in": "r²SCAN", "starting_structure": "a calculated one from the Open Quantum Materials Database"}, "values": {"mean_charges_e": {"Sm": 1.38, "Cu": -0.99, "In": -0.77}, "mean_basin_volumes_Å3": {"Sm": 19.9, "Cu": 20.5, "In": 29.4}}, "ground_state": {"method": "r²SCAN", "program": "our DFT code", "energy_above_hull_meV_per_atom": 0, "magnetic_order_without_4f_moments": "none"}, "run_times": {"this_property": ["Our DFT code, r²SCAN single point with Bader charges (10 atoms, 400 k-points): 29 s on 4 vCPUs (AMD EPYC)."]}}